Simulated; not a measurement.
{"formula": "C6H6Cl2N2Pt", "space_group": "P2_1/c", "property": "electric field gradients and quadrupole couplings", "method": {"name": "r²SCAN+rVV10", "program": "dft", "known_error": "In our tests on 74 crystals, 83 quadrupole couplings of various elements lay typically 10% from the measured ones, and within 25% four times in five, though small ones can be far off."}, "notes": ["The gradients are for atoms at rest. Vzz is the tensor's principal value of largest size. A coupling is the size of eQVzz/h, for the isotope's tabulated quadrupole moment Q (Stone, IAEA, INDC(NDS)-0833, 2021). A site's number counts its element's sites in the structure's order.", "Spin–orbit coupling is left out, which can move the gradients at and beside Pt. In our tests it moved some heavy elements' by next to nothing, and Bi's in Bi₂Se₃ by over half.", "Our tests had no ²H, and no ¹⁴N in a molecule. Where water or a CH₃, NH₃ or NH₄ group turns, a measured coupling is an average, and can be far smaller.", "The remaining notes are on the crystal's structure and ground state.", "In a crystal of molecules, the gap in r²SCAN+rVV10 was typically 35 to 45% narrower than by G₀W₀ in our tests.", "With spin–orbit coupling a gap in r²SCAN+rVV10 is usually too narrow, so it needn't be nearer the real one than the gap without."], "caution": "Some of these results are doubtful; see the notes after them.", "structure": {"cell": {"a": 7.375, "b": 10.963, "c": 11.653, "beta": 121.73}, "sites": [["Pt", "4e", 0.1512, 0.0162, 0.3782], ["C", "4e", 0.0873, 0.2208, 0.4968], ["C", "4e", 0.229, 0.1465, 0.6116], ["C", "4e", 0.3112, 0.179, 0.745], ["C", "4e", 0.4106, 0.5385, 0.1753], ["C", "4e", 0.4506, 0.0999, 0.8465], ["C", "4e", 0.4992, -0.0102, 0.8106], ["N", "4e", 0.0362, 0.1767, 0.3808], ["N", "4e", 0.2804, 0.0383, 0.5776], ["H", "4e", 0.0278, 0.1917, 1.0069], ["H", "4e", 0.0643, 0.7272, 0.2039], ["H", "4e", 0.2627, 0.235, 0.2666], ["H", "4e", 0.3923, 0.0742, 0.1134], ["H", "4e", 0.4429, 0.6232, 0.1418], ["H", "4e", 0.479, 0.6241, 0.5483], ["Cl", "4e", 0.0103, 0.5141, 0.3521], ["Cl", "4e", 0.2928, 0.6757, 0.8927]], "relaxed_in": "r²SCAN+rVV10", "starting_structure": "a measured one from the Crystallography Open Database"}, "values": {"sites": {"Pt": {"Vzz_1e21_V_per_m2": null}, "C1": {"Vzz_1e21_V_per_m2": 3.66, "asymmetry": 0.51}, "C2": {"Vzz_1e21_V_per_m2": -2.48, "asymmetry": 0.43}, "C3": {"Vzz_1e21_V_per_m2": 3.26, "asymmetry": 0.17}, "C4": {"Vzz_1e21_V_per_m2": -3.07, "asymmetry": 0.95}, "C5": {"Vzz_1e21_V_per_m2": 3.9, "asymmetry": 0.08}, "C6": {"Vzz_1e21_V_per_m2": 3.29, "asymmetry": 0.11}, "N1": {"Vzz_1e21_V_per_m2": -2.3, "asymmetry": 0.83, "isotope": "14N", "quadrupole_coupling_size_MHz": 1.14, "highest_NQR_line_MHz": 1.09}, "N2": {"Vzz_1e21_V_per_m2": -2.91, "asymmetry": 0.25, "isotope": "14N", "quadrupole_coupling_size_MHz": 1.44, "highest_NQR_line_MHz": 1.17}, "H1": {"Vzz_1e21_V_per_m2": 2.64, "asymmetry": 0.06, "isotope": "2H", "quadrupole_coupling_size_MHz": 0.182, "highest_NQR_line_MHz": 0.139}, "H2": {"Vzz_1e21_V_per_m2": 2.92, "asymmetry": 0.05, "isotope": "2H", "quadrupole_coupling_size_MHz": 0.202, "highest_NQR_line_MHz": 0.154}, "H3": {"Vzz_1e21_V_per_m2": 2.77, "asymmetry": 0.04, "isotope": "2H", "quadrupole_coupling_size_MHz": 0.192, "highest_NQR_line_MHz": 0.146}, "H4": {"Vzz_1e21_V_per_m2": 2.89, "asymmetry": 0.06, "isotope": "2H", "quadrupole_coupling_size_MHz": 0.199, "highest_NQR_line_MHz": 0.153}, "H5": {"Vzz_1e21_V_per_m2": 2.8, "asymmetry": 0.07, "isotope": "2H", "quadrupole_coupling_size_MHz": 0.194, "highest_NQR_line_MHz": 0.149}, "H6": {"Vzz_1e21_V_per_m2": 2.83, "asymmetry": 0.04, "isotope": "2H", "quadrupole_coupling_size_MHz": 0.196, "highest_NQR_line_MHz": 0.149}, "Cl1": {"Vzz_1e21_V_per_m2": 20.2, "asymmetry": 0.19, "Vzz_axis": "towards a neighbouring Pt", "isotope": "35Cl", "quadrupole_coupling_size_MHz": 39.8, "highest_NQR_line_MHz": 20.0}, "Cl2": {"Vzz_1e21_V_per_m2": 17.6, "asymmetry": 0.12, "Vzz_axis": "towards a neighbouring Pt", "isotope": "35Cl", "quadrupole_coupling_size_MHz": 34.7, "highest_NQR_line_MHz": 17.4}}}, "ground_state": {"method": "r²SCAN+rVV10", "program": "dft", "energy_above_hull_meV_per_atom": 226, "magnetic_order": "none"}, "notes_on_the_results": {"notes": ["In 10²¹ V/m², Vzz comes out as +12.9 (asymmetry 0.59) at Pt. That isn't given as a value, since it's what is left of large parts that cancel, on which our codes have disagreed.", "By Löwdin's projections, Cl1's p orbital along the axis of Vzz holds 1.61 electrons, and the two across it 1.96 each on average; Cl2's p orbital along the axis of Vzz holds 1.65 electrons, and the two across it 1.94 each on average. These counts move charge from anions to cations, so they compare only between sites with like neighbours, and to about 0.03 electron. In our tests such counts followed large changes of a gradient, but not always those of about 10%.", "Where the asymmetry is near 1, Vzz's sign and axis say little.", "The remaining notes are on the crystal's structure and ground state.", "Its volume ends 5% smaller than in the measured structure from which it began. The calculation leaves out thermal and zero-point expansion.", "The ground state's band edges weren't searched for again with spin–orbit coupling, so its gap with that may be too wide."]}, "run_times": {"this_property": ["r²SCAN+rVV10 single point with electric field gradients (68 atoms, 48 k-points): 51 s on 16 vCPUs (Intel Xeon).", "r²SCAN+rVV10 single point (68 atoms, 48 k-points): 51 s on 16 vCPUs (Intel Xeon).", "Together these used 27 vCPU-minutes."]}}